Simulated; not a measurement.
{"formula": "YF3", "space_group": "P6_3/m", "property": "point defect", "of": {"defect": "S on F's site"}, "method": {"name": "HSE06 supercell at one k-point, with the atoms held where r²SCAN left them after a search in PBEsol, and corrected for its size", "program": "VASP 6.6.1, with our DFT code for the band gap and the permittivities, and pydefect 0.10.1 for the correction"}, "notes": ["Charges from +3 to −1 were calculated, in a supercell of 72 atoms whose images lie 10.2 Å apart. There, at one mean-value k-point, away from Γ, VASP relaxed 17 defect structures with PBEsol, and then, with r²SCAN, the best at each charge that the defect held. A relaxation stops, often at its first step in the second functional, once it is predicted to gain under 4 meV more in the first or 8 meV in the second, and that gain is counted. One that runs out of steps may have up to 50 meV left. The size correction (after Kumagai and Oba) uses a static permittivity of 6.4 to 9.0 by axis.", "The remaining notes are on the crystal's structure and ground state.", "The gap of a halide in r²SCAN is typically 25 to 35% too narrow, by our tests."], "caution": "Some of these results are doubtful; see the notes after them.", "values": {"host_band_gap_eV": 10.43, "stable_charges": [3, 2, 1, 0, -1], "further_charges_may_be_stable": true, "transition_levels": [{"charges": "+3/+2", "above_valence_band_eV": 2.9, "below_conduction_band_eV": 7.53}, {"charges": "+2/+1", "above_valence_band_eV": 3.42, "below_conduction_band_eV": 7.01}, {"charges": "+1/0", "above_valence_band_eV": 4.1, "below_conduction_band_eV": 6.33}, {"charges": "0/-1", "above_valence_band_eV": 5.2, "below_conduction_band_eV": 5.23}]}, "structure": {"cell": {"a": 5.872, "c": 3.576}, "sites": [["Y", "2c", "1/3", "2/3", 0.25], ["F", "6h", 0.4053, 0.0855, 0.25]], "relaxed_in": "r²SCAN", "starting_structure": "a calculated one from the Open Quantum Materials Database"}, "ground_state": {"method": "r²SCAN", "program": "our DFT code", "energy_above_hull_meV_per_atom": 18, "magnetic_order": "none"}, "notes_on_the_results": {"notes": ["VASP then ran HSE06 on five of the defect's structures and on the perfect cell, with the atoms held. Those are the states that were stable in r²SCAN or might become so, and the hybrid hasn't tested any other charge. The valence-band top is the perfect cell's highest level, moved by r²SCAN's step from its k-point to the true top, and the gap of 10.4 eV is HSE06's by our DFT code.", "As the Fermi level rises through the gap, the defect's charge goes from +3 to +2, then +1, then 0, then −1. (+3/+2) lies 2.90 eV above the valence-band top and 7.53 eV below the conduction-band bottom. (+2/+1) lies 3.42 eV above the valence-band top and 7.01 eV below the conduction-band bottom. (+1/0) lies 4.10 eV above the valence-band top and 6.33 eV below the conduction-band bottom. (0/−1) lies 5.20 eV above the valence-band top and 5.23 eV below the conduction-band bottom.", "Counting from the valence-band top, the study from r²SCAN's energies, in the same gap, has (+3/+2) at 2.66 eV; (+2/+1) at 3.23 eV; (+1/0) at 4.10 eV; (0/−1) at 5.21 eV.", "At a charge of −1, it has 3 Y at 2.58 to 2.64 Å and 7 F at 2.76 to 3.05 Å, where F had 3 Y at 2.28 to 2.33 Å and 8 F at 2.56 to 2.81 Å (of which 1 F is now 3.19 Å away), and lies 0.7 Å off the site. At a charge of 0, with one unpaired electron and 79% of the atoms' spin on one S, it has 3 Y at 2.68 to 2.90 Å and 9 F at 2.70 to 3.09 Å, where F had 3 Y at 2.28 to 2.33 Å and 8 F at 2.56 to 2.81 Å (of which 1 F is now 3.41 Å away), and lies 0.9 Å off the site. At a charge of +1, with two unpaired electrons and 81% of the atoms' spin on one S, it has 7 F at 2.61 to 3.08 Å and 1 Y at 2.94 Å, where F had 3 Y at 2.28 to 2.33 Å and 8 F at 2.56 to 2.81 Å (of which 2 Y are now 3.24 Å away and 3 F are now 3.26 to 3.77 Å away), and lies 1.3 Å off the site. At a charge of +2, with one unpaired electron and 77% of the atoms' spin on one S, it has 1 F at 1.74 Å, where F had 3 Y at 2.28 to 2.33 Å and 4 F at 2.56 to 2.59 Å (of which 3 Y are now 2.93 to 3.41 Å away and 4 F are now 3.07 to 3.84 Å away), and lies 1.3 Å off the site, and one F atom has moved 1.1 Å towards the defect's site. At a charge of +3, it has 2 F at 1.66 to 1.68 Å, where F had 3 Y at 2.28 to 2.33 Å and 4 F at 2.56 to 2.59 Å (of which 3 Y are now 3.14 to 3.41 Å away and 4 F are now 3.09 to 3.92 Å away), and lies 1.4 Å off the site, and 2 F atoms have moved 0.9 to 1.0 Å towards the defect's site.", "At a charge of +3, HSE06 leaves a force of 0.7 eV/Å, net of any in the perfect cell, on an atom, so that state might gain up to some tenths of an eV by relaxing.", "No charge more positive than +3 was calculated, though it may reach one, so a level may be missing. Each charge's spin was chosen at a k-point that splits degenerate levels, and in PBEsol unless another came close there, so a higher one may be the true one. Only the nearest neighbours are listed, so longer bonds may be left out.", "HSE06 often makes so wide a gap too narrow, by a few tenths of an eV or, in the widest, by over 2 eV, so levels may lie further from one edge or both than is given, and one just inside the true gap may be missed.", "The remaining notes are on the crystal's structure and ground state.", "The crystal lies 18 meV per atom above another structure of this formula, a measured one (COD 4124705) in space group Pnma."], "on_the_method": {"known_error": "Only two deep acceptors' levels were checked, which were 0.06 and 0.13 eV deeper than measured."}}, "run_times": {"this_property": ["Our DFT code, r²SCAN single point (8 atoms, 112 k-points): 5 s on 4 vCPUs (AMD EPYC).", "Our DFT code, HSE06 single point with band energies (8 atoms, 96 k-points, bands at 1 k-point): 14 s on 16 vCPUs (AMD EPYC).", "Our DFT code, r²SCAN single point with band energies (8 atoms, 200 k-points, bands at 4 k-points): 6 s on 4 vCPUs (AMD EPYC).", "Our DFT code, r²SCAN DFPT Γ-point phonons, permittivity and Born charges with their ground state (8 atoms, 112 k-points, further k-points of its own for the field's response): 13 s on 16 vCPUs (AMD EPYC).", "pydefect, finite-size charge corrections, 23 runs: 2 to 4 s each on 4 vCPUs, summing to 66 s.", "Its runs, timed or not, include those on the perfect crystal, and the semilocal search for the defect's structures."]}}